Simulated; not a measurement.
{"formula": "NaAmS2", "space_group": "R-3m", "property": "electric field gradients and quadrupole couplings", "method": {"name": "r²SCAN", "program": "dft", "known_error": "In our tests on 74 crystals, none a known magnet or with a U, 83 quadrupole couplings lay typically 10% from the measured ones, but small ones can be far off, and in four salts with nearly degenerate d orbitals Fe's Mössbauer splittings were mostly 1.6 to 3 times too large."}, "notes": ["The gradients are for atoms at rest. Vzz is the tensor's principal value of largest size. A coupling is the size of eQVzz/h, for the isotope's tabulated quadrupole moment Q (Stone, IAEA, INDC(NDS)-0833, 2021).", "Spin–orbit coupling is left out, which can move the gradients at and beside Am. In our tests it moved some heavy elements' by next to nothing, and Bi's in Bi₂Se₃ by over half.", "The gradients are those of the magnetic state, whose order, uneven filling of the orbitals or slight distortion can give a site a gradient or an asymmetry that the structure's symmetry forbids. Where it makes a site's atoms differ, the largest is given. An NQR line leaves out the hyperfine field of that order, which would split it.", "The remaining notes are on the crystal's structure and ground state.", "Nearly all the compounds of Am from which the hull is built are copies of like elements' compounds, so a missing competing phase is likelier than usual.", "A partly filled 5f shell has several states in r²SCAN, and a calculation can end in one that is up to 0.1 eV per atom above the lowest, with another gap and another ranking of the magnetic orders. In our tests against measurement, r²SCAN bound trivalent americium too weakly, by about 0.8 eV for each Am atom, and tetravalent by 0.4. So it can make americium divalent where it really isn't.", "The ground state's moments on americium are the spins alone, without the orbital moments that spin–orbit coupling brings. In trivalent americium, the usual kind, the orbital moment cancels the spin, so americium may really have no moment.", "r²SCAN puts the filled 5f levels of americium too high and the empty ones too low, which can close a gap, and then makes its magnetic order unreliable.", "r²SCAN can give a metal moments that are too large, or that the real one lacks, and can choose the wrong order."], "caution": "Some of these results are doubtful; see the notes after them.", "structure": {"cell": {"a": 4.099, "c": 19.535}, "sites": [["Na", "3a", 0, 0, 0], ["Am", "3b", 0, 0, 0.5], ["S", "6c", 0, 0, 0.2431]], "relaxed_in": "r²SCAN", "starting_structure": "a guess, made by putting other elements into another crystal's structure, with its cell estimated from like compounds, by learned potentials and a fit to DFT's volumes"}, "values": {"sites": {"Na": {"Vzz_1e21_V_per_m2": -0.07, "asymmetry": 0.0, "Vzz_axis": "along c", "isotope": "23Na", "quadrupole_coupling_size_MHz": 0.179, "highest_NQR_line_MHz": 0.09}, "Am": {"Vzz_1e21_V_per_m2": null}, "S": {"Vzz_1e21_V_per_m2": 0.92, "asymmetry": 0.0, "isotope": "33S", "quadrupole_coupling_size_MHz": 1.54, "highest_NQR_line_MHz": 0.768}}}, "ground_state": {"method": "r²SCAN", "program": "dft", "energy_above_hull_meV_per_atom": 0, "magnetic_order": "ferromagnetic"}, "notes_on_the_results": {"notes": ["In 10²¹ V/m², Vzz comes out as +12.9 (asymmetry 0.00) at Am. That isn't given as a value, since the f shell may be partly filled, and this calculation can't be relied on for which of its orbitals are filled.", "At S, a coarser mesh of k-points may change the gradient by up to a quarter, or by 0.04 × 10²¹ V/m² where it is small."]}, "run_times": {"this_property": ["r²SCAN single point with electric field gradients, 2 runs (4 atoms, spin-polarised): 40 s (4,000 k-points) and 70 s (10,976 k-points) on 16 vCPUs (Intel Xeon)."]}}